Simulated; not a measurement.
{"formula": "Cu2CdGeTeSe3", "space_group": "Cm", "property": "point defect", "of": {"defect": "Co on Cu's site"}, "method": {"name": "DD-RSH-CAM supercell at one k-point, with the atoms held where r²SCAN+rVV10 left them after a search in PBEsol, and corrected for its size", "program": "VASP 6.6.1, with our DFT code for the band gap and the permittivities, and pydefect 0.10.1 for the correction", "known_error": "Only four levels of V to Ni in semiconductors were checked, which were 0.5 eV from measured ones on average and up to 1.2."}, "notes": ["Those differ slightly, which adds to the error of any difference between the runs, and can by itself fail a check.", "Where Co has a partly filled d or f shell, its levels are less sure, since its structures and spins come from semilocal functionals, and a hybrid too can misplace such a shell.", "Only the nearest neighbours are listed, so longer bonds may be left out.", "The remaining notes are on the crystal's structure and ground state.", "The ground state's two gaps alone don't show whether spin–orbit coupling has inverted the bands.", "r²SCAN+rVV10 puts Cu's and Ag's filled d levels too high, so such a compound's gap is typically 0.6 to 1.1 eV too narrow, and can close."], "caution": "Some of these results are doubtful; see the notes after them.", "structure": {"cell": {"a": 8.29, "b": 8.259, "c": 6.937, "beta": 125.91}, "sites": [["Cu", "4b", 0, 0.2365, 0], ["Cd", "2a", 0.4921, 0, 0.4749], ["Ge", "2a", 0.978, 0, 0.4824], ["Te", "2a", 0.3632, 0, 0.7678], ["Se", "2a", 0.8868, 0, 0.7536], ["Se", "4b", 0.3545, 0.2704, 0.2157]], "relaxed_in": "r²SCAN+rVV10", "starting_structure": "a calculated one from the Open Quantum Materials Database"}, "values": {"host_band_gap_eV": 1.06, "stable_charges": [1, 0], "further_charges_may_be_stable": true, "transition_levels": [{"charges": "+1/0", "above_valence_band_eV": null, "below_conduction_band_eV": null}]}, "ground_state": {"method": "r²SCAN+rVV10", "program": "our DFT code", "energy_above_hull_meV_per_atom": 17, "magnetic_order": "none"}, "notes_on_the_results": {"notes": ["Charges from +4 to −2 were calculated, in a supercell of 48 atoms whose images lie 10.8 Å apart. There, at one mean-value k-point, away from Γ, VASP relaxed 37 defect structures with PBEsol, and then, with r²SCAN+rVV10, the best at each charge that the defect held. A relaxation stops, often at its first step in the second functional, once it is predicted to gain under 4 meV more in the first or 8 meV in the second, and that gain is counted. One that runs out of steps may have up to 50 meV left. The size correction (after Kumagai and Oba) uses a static permittivity of 12.7 to 13.5 by axis, from our DFT code's perturbation theory with r²SCAN. That functional gives this crystal a direct gap of only 0.16 eV, so the permittivity is a rough one, from a coarse k-mesh that avoids the points of high symmetry.", "VASP then ran DD-RSH-CAM on three of the defect's structures and on the perfect cell, with the atoms held. Those are the states that were stable in r²SCAN or might become so, with any other spin that lay lowest in PBEsol but that neither of the two could hold, and the hybrid hasn't tested any other charge. The valence-band top is the perfect cell's highest level, moved by r²SCAN's step from its k-point to the true top, and the gap of 1.1 eV is DD-RSH-CAM's by our DFT code. These values leave out spin–orbit coupling, which narrows the ground state's gap by 0.07 eV. DD-RSH-CAM's share of exact exchange falls from 100% at short range to 8% at long range, which is the inverse of the crystal's electronic permittivity, and is half way between at 0.4 Å. In our tests DD-RSH-CAM gives Cu₂O its measured gap, but makes those of CuCl, CuBr and CuI 0.5 to 0.8 eV too wide.", "As the Fermi level rises through the gap, the defect's charge goes from +1 to 0. (+1/0) isn't settled: at a charge of 0, a further electron may well be held like the one before it, but this method can't show by how much. It isn't known whether the defect can turn negative.", "Counting from the valence-band top, the study from r²SCAN+rVV10's energies, in HSE06's gap of 0.8 eV, has (+1/0) at 0.55 eV. That puts (+1/0) 0.25 eV below HSE06's conduction-band bottom.", "At a charge of +1, with three unpaired electrons and 97% of the atoms' spin on one Co, it has 3 Se at 2.39 to 2.42 Å and 1 Te at 2.58 Å, where Cu had 3 Se at 2.40 Å and 1 Te at 2.54 Å.", "In DD-RSH-CAM some of the charge is in a band at a charge of +2, so that state is left out.", "These further numbers aren't settled. By DD-RSH-CAM's own states, at +2, +1 and 0, (+1/0) lies 0.81 eV inside the conduction band."]}, "run_times": {"this_property": ["Our DFT code, r²SCAN DFPT permittivity and Born charges with their ground state (8 atoms, 200 k-points, 847-point k-mesh for the density and further k-points of its own for the field's response): 3.9 min on 16 vCPUs (AMD EPYC).", "Our DFT code, RPA@r²SCAN dielectric matrix at one q-point with its ground state (8 atoms, 4 k-points, 802 empty bands, 150 eV screening cutoff): 40 s on 16 vCPUs (AMD EPYC).", "Our DFT code, DD-RSH-CAM single point (8 atoms, 75 k-points): 2.6 min on 16 vCPUs (AMD EPYC).", "Our DFT code, DD-RSH-CAM's screened stand-in single point with band energies (8 atoms, 75 k-points, bands at 3 k-points): 2.3 min on 16 vCPUs (AMD EPYC).", "Our DFT code, r²SCAN single point, 2 runs (8 atoms): 12 s (60 k-points) and 26 s (200 k-points) on 4 vCPUs (AMD EPYC).", "Our DFT code, r²SCAN single point with band energies (8 atoms, 128 k-points, bands at 172 k-points): 19 s on 16 vCPUs (AMD EPYC).", "Our DFT code, r²SCAN single point with band energies (8 atoms, 128 k-points, bands at 15 k-points): 20 s on 4 vCPUs (AMD EPYC).", "Our DFT code, HSE06 single point with band energies, 2 runs (8 atoms, 75 k-points): 2.6 min (bands at 5 k-points) and 2.8 min (bands at 3 k-points) on 16 vCPUs (AMD EPYC).", "Our DFT code, HSE06 single point (8 atoms, 75 k-points): 73 s on 16 vCPUs (AMD EPYC).", "Our DFT code, r²SCAN single point with band energies (8 atoms, 100 k-points, bands at 4 k-points): 16 s on 4 vCPUs (AMD EPYC).", "Our DFT code, r²SCAN DFPT permittivity and Born charges with their ground state (8 atoms, 45 k-points): 3.2 min on 16 vCPUs (AMD EPYC).", "Our DFT code, r²SCAN DFPT Γ-point phonons with their ground state (8 atoms, 45 k-points): 16 min on 16 vCPUs (AMD EPYC).", "pydefect, finite-size charge corrections, 39 runs: 1 to 4 s each on 4 vCPUs, summing to 94 s.", "Its runs, timed or not, include those on the perfect crystal, and the semilocal search for the defect's structures."]}}